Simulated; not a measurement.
{"title": "Co-reactant's ligand exchange, on α-cristobalite SiO₂(101) with 4.9 single silanols per nm²: first Sb(NMe₂)₃ binds at O–H and loses NMe₂ as HNMe₂; and in this step H₂S replaces the grafted group's NMe₂ with SH, releasing HNMe₂", "sort": "co-reactant's ligand exchange", "process": "Steps of this sort occur in a co-reactant's half-cycle of atomic layer deposition. These molecules and this surface are one of many combinations that were calculated for comparison, and need not be a working process.", "equation": "O–Sb(NMe₂)₂* + H₂S → O–Sb(NMe₂)(SH)* + HNMe₂", "notation": "A star marks what is bound to the surface. The atoms before a grafted atom count the surface's hydrogens that its ligands have taken, and it may be bonded to more. NMe₂ is dimethylamido.", "surface": "α-cristobalite SiO₂(101) with 4.9 single silanols per nm², carrying the product of O–H* + Sb(NMe₂)₃ → O–Sb(NMe₂)₂* + HNMe₂. Its Sb atom is bonded to one O of the face's own", "molecules": ["Sb(NMe₂)₃, tris(dimethylamido)antimony", "H₂S, hydrogen sulfide", "HNMe₂, dimethylamine"], "series": [{"series": "on α-cristobalite SiO₂(101) with 4.9 single silanols per nm²: first M(NMe₂)₃ binds at O–H and loses NMe₂ as HNMe₂; and in this step H₂S replaces the grafted group's NMe₂ with SH, releasing HNMe₂", "what_changes": "the central atom M", "here": "Sb"}, {"series": "on α-cristobalite SiO₂(101) with 4.9 single silanols per nm²: first SbL₃ binds at O–H and loses L as HL; and in this step H₂S replaces the grafted group's L with SH, releasing HL", "what_changes": "the ligand L", "here": "NMe₂"}, {"series": "on α-cristobalite SiO₂(101) with 4.9 single silanols per nm²: first Sb(NMe₂)₃ binds at O–H and loses NMe₂ as HNMe₂; and in this step HY replaces the grafted group's NMe₂ with Y, releasing HNMe₂", "what_changes": "the molecule HY", "here": "H₂S"}], "method": {"slab": "The slab was cut from the bulk crystal, with two sheets of tetrahedra. Its lowest layers are held at the bulk's places, and their cut bonds are capped with H. Its top was annealed with the learned potential PET-MAD-S 1.6, and r²SCAN+rVV10 then chose among several forms. The cell has r²SCAN+rVV10's own lattice constants. For this record DFT relaxed all but the 40 held atoms of the slab's 130 (Si₃₂SbC₄H₂₇N₂O₆₄), in a periodic cell of 12.86 by 12.86 Å at 99° (1.63 nm²) that is 27.5 Å high.", "dft": "Plane-wave PAW DFT in our DFT code, with a cutoff of 540 eV (around which the plane waves fade out), the Γ point alone, Gaussian smearing of 0.01 eV and a dipole correction. Each gas is one molecule in a box, at the same cutoff. Structures were converged on r²SCAN+rVV10's own forces, to 0.03 eV/Å unless a doubt says otherwise, by our optimiser, in which a learned potential only chooses the next point. Each energy is then a single point with a search for lower electronic states, magnetic ones included. The values in HSE06-D3(BJ), rev-vdW-DF2, RPBE and ωB97M-V are such single points on r²SCAN+rVV10's structures, and not those methods' own minima or saddles. RPBE has no dispersion term, so can put a state that dispersion binds, as it does a large adsorbed molecule, far too high.", "search": "Paths were searched with the potential PET-MAD (PET-MAD-S 1.6, learned from r²SCAN without spin), with D3(BJ) added. From 5 choices of reacting atoms it relaxed 215 poses with the bonds half made, tried to climb from 32 of them to saddles, and drove the bonds from 20 other starts, and found 38 paths, repeats included. The choices were of these sorts: at the grafted Sb, with the molecule's hydrogen going straight to the NMe₂; at the grafted Sb, with the molecule's proton passed on by an OH bonded to one Si. A second learned potential made 167 further searches for saddles and relaxed 200 poses of the adsorbed gas. 7 of the lowest paths were then tried in DFT. The record gives one that runs downhill from the gas if there is one, and otherwise the lowest, preferring those without side reactions. Each saddle has a negative curvature in DFT, and was followed down on both sides. A lower path, or another reaction altogether, may exist. Any barrier between the gas and the path's start wasn't searched for in DFT.", "clusters": "A value “on a cluster” is the slab's in ωB97M-V, plus the named method's less ωB97M-V's on C2H11N2OSSb, which is cut from each structure around the reacting atoms, with H on its 3 cut bonds. A gas is its own cluster. Those runs are our DFT code's, all-electron and scalar-relativistic, with the functionals in x2c-TZVPPall with added diffuse functions, and with no counterpoise correction. CCSD(T) is on restricted Hartree–Fock orbitals, with a frozen core and frozen natural orbitals, in x2c-TZVPPall, and MP2 adds the step to x2c-QZVPPall with diffuse functions, without extrapolating. Whatever the cluster leaves out, such as most of a molecule's binding by dispersion, stays the hybrid's. As a test of the cut, the change from r²SCAN+rVV10 to ωB97M-V in the barrier differs by 0.07 eV between cluster and slab, or 25% of that value.", "zero_point_terms": "They are harmonic, from the vibrations of 15 atoms at and around the reacting bonds, with all the others held. Each is for r²SCAN+rVV10's own states, and needn't suit a method whose value is between others.", "warnings": "The optimiser's points go through the program's interface for dynamics, which can warn of a trajectory's energy whenever the search jumps to an unrelated structure. A real change of electronic state at a given structure shows against its single point, and is then listed as a doubt."}, "known_errors": ["This sort of step missed our check against measurements. Against 4 measured apparent activation energies, of silanes with silica's OH and of water with Al–CH₃, with zero-point terms added, r²SCAN+rVV10 was off by 0.27 eV on average (31% of their mean size), and too low in 2. On the same structures the error was 0.26 eV (30%) in HSE06-D3(BJ), 0.28 eV (33%) in rev-vdW-DF2, 0.48 eV (56%) in RPBE. Of 5 differences over 0.3 eV between those cases, r²SCAN+rVV10 had the right sign in 3, and was off by 0.45 eV (55%) on average. One reference was measured in supercritical CO₂, and one is our slope through two measured rates. No barrier of a metal precursor, or on a nitride, was checked. As a rough test of energies, one molecule's ligand exchanges in r²SCAN+rVV10 released this share of a whole cycle's measured heat, which includes the film's condensation: 72% for Al₂O₃.", "In 97 random steps of this kind, searched with one potential, a second search with twice the tries found a path more than 0.1 eV lower, or one with no barrier, in 16, where barriers averaged 0.9 eV. Three slower ones hadn't ended, and neither search can find a mechanism that wasn't among its routes.", "On our structures, mostly of non-metals, VASP's single points repeated 133 of r²SCAN+rVV10's barriers to 0.008 eV on average (1% of their mean size), and 159 reaction energies to 0.012 eV (1%). A finer k-mesh moved such values by under 0.01 eV on average (under 1%), and by 0.17 eV at most.", "Energies are electronic ones, extrapolated to no smearing, with no zero-point, thermal or entropy terms and no spin–orbit coupling. They hold for this slab and coverage, and the slab's size wasn't varied for this case."], "reacting_bonds": {"site_and_mechanism": "at the grafted Sb, with the molecule's hydrogen going straight to the NMe₂", "bonds_to_form": ["H132–N123", "Sb112–S131"], "bonds_to_break": ["S131–H132"], "bonds_free_to_break_or_stay": ["Sb112–N123"]}, "outcome": "One saddle was found on the path. The path's largest rise is from the path's end to the products apart.", "values": [{"quantity": "barrier", "definition": "The energy of the saddle less that of the adsorbed complex. The path itself starts 0.24 eV above the latter, and no barrier between those two was calculated.", "eV": {"r²SCAN+rVV10": 0.3, "CCSD(T) on a cluster": 0.41, "HSE06-D3(BJ)": 0.4, "rev-vdW-DF2": 0.31, "RPBE": 0.38, "ωB97M-V": 0.45}, "agreement": "The slab's 4 methods with dispersion span 0.15 eV, or 50% of r²SCAN+rVV10's value.", "zero_point_term_to_add_eV": {"r²SCAN+rVV10": -0.04}}, {"quantity": "saddle's energy from the gas", "definition": "The energy of the saddle less that of the reactants apart. It's negative where the saddle lies below the gas's level.", "eV": {"r²SCAN+rVV10": -0.15, "CCSD(T) on a cluster": 0.03, "HSE06-D3(BJ)": -0.09, "rev-vdW-DF2": -0.12, "RPBE": 0.3, "ωB97M-V": 0.06}, "agreement": "The slab's 4 methods with dispersion disagree on the sign, and span 0.21 eV, or 140% of r²SCAN+rVV10's value. RPBE, without dispersion, has the opposite sign to r²SCAN+rVV10.", "zero_point_term_to_add_eV": {"r²SCAN+rVV10": 0.03}}, {"quantity": "reverse barrier", "definition": "The energy of the saddle less that of the path's end.", "eV": {"r²SCAN+rVV10": 0.73, "CCSD(T) on a cluster": 0.78, "HSE06-D3(BJ)": 0.76, "rev-vdW-DF2": 0.71, "RPBE": 0.63, "ωB97M-V": 0.82}, "agreement": "The slab's 4 methods with dispersion span 0.11 eV, or 15% of r²SCAN+rVV10's value.", "zero_point_term_to_add_eV": {"r²SCAN+rVV10": -0.2}}, {"quantity": "largest rise", "definition": "Each method's own largest rise from one state to a later one, between the reactants and the products, among the states that it calculated. In r²SCAN+rVV10 it's from the path's end to the products apart.", "eV": {"r²SCAN+rVV10": 0.47, "CCSD(T) on a cluster": 0.41, "HSE06-D3(BJ)": 0.4, "rev-vdW-DF2": 0.42, "RPBE": 0.38, "ωB97M-V": 0.45}, "agreement": "The slab's 4 methods with dispersion span 0.07 eV, or 15% of r²SCAN+rVV10's value.", "zero_point_term_to_add_eV": {"r²SCAN+rVV10": -0.1}}, {"quantity": "adsorption energy", "definition": "The energy of the adsorbed complex less that of the reactants apart. It's negative where the gas binds, before it reacts. Only places near the reacting sites were searched.", "eV": {"r²SCAN+rVV10": -0.45, "CCSD(T) on a cluster": -0.39, "HSE06-D3(BJ)": -0.49, "rev-vdW-DF2": -0.43, "RPBE": -0.08, "ωB97M-V": -0.39}, "agreement": "The slab's 4 methods with dispersion agree on the sign, and span 0.10 eV, or 22% of r²SCAN+rVV10's value. RPBE, without dispersion, has the same sign as r²SCAN+rVV10.", "zero_point_term_to_add_eV": {"r²SCAN+rVV10": 0.07}}, {"quantity": "reaction energy", "definition": "The energy of the products apart less that of the reactants apart. It's negative where the step releases energy. The surface after was relaxed from this path's end, and may not be in its lowest form.", "eV": {"r²SCAN+rVV10": -0.4, "CCSD(T) on a cluster": -0.35, "HSE06-D3(BJ)": -0.49, "rev-vdW-DF2": -0.41, "RPBE": -0.86, "ωB97M-V": -0.38}, "agreement": "The slab's 4 methods with dispersion agree on the sign, and span 0.11 eV, or 27% of r²SCAN+rVV10's value. RPBE, without dispersion, has the same sign as r²SCAN+rVV10.", "zero_point_term_to_add_eV": {"r²SCAN+rVV10": 0.13}}, {"quantity": "reaction energy before anything leaves", "definition": "The energy of the path's end less that of the reactants apart.", "eV": {"r²SCAN+rVV10": -0.88, "CCSD(T) on a cluster": -0.75, "HSE06-D3(BJ)": -0.85, "rev-vdW-DF2": -0.83, "RPBE": -0.33, "ωB97M-V": -0.76}, "agreement": "The slab's 4 methods with dispersion agree on the sign, and span 0.12 eV, or 14% of r²SCAN+rVV10's value. RPBE, without dispersion, has the same sign as r²SCAN+rVV10.", "zero_point_term_to_add_eV": {"r²SCAN+rVV10": 0.23}}, {"quantity": "desorption energy of what leaves", "definition": "The energy of the products apart less that of the path's end. It includes the surface's relaxation afterwards, and no barrier to it was searched for.", "eV": {"r²SCAN+rVV10": 0.47, "CCSD(T) on a cluster": 0.41, "HSE06-D3(BJ)": 0.36, "rev-vdW-DF2": 0.42, "RPBE": -0.53, "ωB97M-V": 0.39}, "agreement": "The slab's 4 methods with dispersion agree on the sign, and span 0.11 eV, or 23% of r²SCAN+rVV10's value. RPBE, without dispersion, has the opposite sign to r²SCAN+rVV10.", "zero_point_term_to_add_eV": {"r²SCAN+rVV10": -0.1}}], "rate_constants": {"about": "log₁₀ of rates in s⁻¹ over one saddle at one site, by harmonic transition-state theory. Each takes its method's energies, and r²SCAN+rVV10's quantum vibrations of the atoms that the zero-point terms cover, with those under 50 cm⁻¹ raised to that. The spread is that of the methods with dispersion. It isn't the whole error, since tunnelling, other paths, anharmonic motion and the other atoms' entropy are left out. None is given where a barrier is too low for the theory, or from a molecule that the method binds by under 3kT. They haven't been checked against measurements, and aren't rates of growth or etching.", "tables": [{"of": "From the gas over the saddle. It's for a free site and an ideal gas at 1 Torr, and holds while adsorbed molecules mostly desorb again. None is given where they would mostly fill the site.", "rates": [{"celsius": 100, "log10_per_second": {"r²SCAN+rVV10": 3.4, "CCSD(T) on a cluster": 1.0, "HSE06-D3(BJ)": 2.6, "rev-vdW-DF2": 3.0, "RPBE": -2.7, "ωB97M-V": 0.6}, "spread_in_decades": 2.8}, {"celsius": 200, "log10_per_second": {"r²SCAN+rVV10": 3.0, "CCSD(T) on a cluster": 1.2, "HSE06-D3(BJ)": 2.4, "rev-vdW-DF2": 2.7, "RPBE": -1.8, "ωB97M-V": 0.8}, "spread_in_decades": 2.2}, {"celsius": 300, "log10_per_second": {"r²SCAN+rVV10": 2.8, "CCSD(T) on a cluster": 1.3, "HSE06-D3(BJ)": 2.3, "rev-vdW-DF2": 2.6, "RPBE": -1.1, "ωB97M-V": 1.0}, "spread_in_decades": 1.8}, {"celsius": 400, "log10_per_second": {"r²SCAN+rVV10": 2.7, "CCSD(T) on a cluster": 1.4, "HSE06-D3(BJ)": 2.3, "rev-vdW-DF2": 2.5, "RPBE": -0.7, "ωB97M-V": 1.1}, "spread_in_decades": 1.6}]}, {"of": "From the adsorbed complex over the saddle. The molecule can desorb instead, so this doesn't rank gases by how readily they react. Another stretch of the step rises by more than this barrier, so the whole step can be slower.", "rates": [{"celsius": 100, "log10_per_second": {"r²SCAN+rVV10": 8.4, "CCSD(T) on a cluster": 6.9, "HSE06-D3(BJ)": 7.0, "rev-vdW-DF2": 8.3, "RPBE": null, "ωB97M-V": 6.4}, "spread_in_decades": 2.0}, {"celsius": 200, "log10_per_second": {"r²SCAN+rVV10": 9.1, "CCSD(T) on a cluster": 7.9, "HSE06-D3(BJ)": 8.0, "rev-vdW-DF2": 9.0, "RPBE": null, "ωB97M-V": 7.5}, "spread_in_decades": 1.6}, {"celsius": 300, "log10_per_second": {"r²SCAN+rVV10": 9.6, "CCSD(T) on a cluster": 8.6, "HSE06-D3(BJ)": 8.6, "rev-vdW-DF2": 9.5, "RPBE": null, "ωB97M-V": 8.3}, "spread_in_decades": 1.3}, {"celsius": 400, "log10_per_second": {"r²SCAN+rVV10": 9.9, "CCSD(T) on a cluster": 9.0, "HSE06-D3(BJ)": 9.1, "rev-vdW-DF2": 9.8, "RPBE": null, "ωB97M-V": 8.8}, "spread_in_decades": 1.1}]}, {"of": "Backwards from the path's end over the saddle. The molecule can desorb instead, so this doesn't rank gases by how readily they react.", "rates": [{"celsius": 100, "log10_per_second": {"r²SCAN+rVV10": 5.7, "CCSD(T) on a cluster": 5.0, "HSE06-D3(BJ)": 5.3, "rev-vdW-DF2": 6.0, "RPBE": null, "ωB97M-V": 4.4}, "spread_in_decades": 1.6}, {"celsius": 200, "log10_per_second": {"r²SCAN+rVV10": 7.3, "CCSD(T) on a cluster": 6.8, "HSE06-D3(BJ)": 7.0, "rev-vdW-DF2": 7.5, "RPBE": null, "ωB97M-V": 6.3}, "spread_in_decades": 1.2}, {"celsius": 300, "log10_per_second": {"r²SCAN+rVV10": 8.3, "CCSD(T) on a cluster": 7.9, "HSE06-D3(BJ)": 8.1, "rev-vdW-DF2": 8.5, "RPBE": null, "ωB97M-V": 7.5}, "spread_in_decades": 1.0}, {"celsius": 400, "log10_per_second": {"r²SCAN+rVV10": 9.1, "CCSD(T) on a cluster": 8.7, "HSE06-D3(BJ)": 8.8, "rev-vdW-DF2": 9.2, "RPBE": null, "ωB97M-V": 8.4}, "spread_in_decades": 0.8}]}]}, "notes": ["Where two minima follow each other on the path, the saddle between them wasn't located. They can differ in conformation or in bonding.", "A separate search over sites and conformers found no product of this equation alone that lies more than 0.05 eV below this path's.", "In the potential, 1 of the 38 paths that were found reached the product with no saddle."], "states": {"about": "All of these are r²SCAN+rVV10's, unless a key names another method. An atom's number is its place in the cell, and a bonded neighbour is any atom within about 1.3 times the sum of the covalent radii, which at a saddle can be a mere contact. Energies count from the surface before the step, with any arriving gas far away. An imaginary wavenumber is from DFT's curvature along a direction that the optimiser's model gave, so its size is a lower limit. Stiff vibrations are the harmonic ones above 1300 cm⁻¹, of the atoms around the reacting bonds alone. A slab's gap and edges are those of the whole thin slab at its k-points, surface states and underside included, so they aren't the material's own. Where a molecule has no bound empty level, its LUMO is a state of its box. The dipole is the whole cell's, and is positive where its positive end is on top.", "in_order": [{"state": "the surface before the step", "is": "a minimum", "lengths_Å": {"Sb112–N123": 1.99}, "bonded_neighbours_Å": {"Sb112": "O98 1.97, N123 1.99, N114 2.10", "N123": "C124 1.45, C122 1.45, Sb112 1.99"}, "bader_charges_e": {"Sb112": 1.75, "N123": -1.28}, "gap_eV": {"r²SCAN+rVV10": 3.85, "HSE06-D3(BJ)": 4.71}, "band_edges_from_the_vacuum_eV": {"r²SCAN+rVV10": {"highest_filled": -5.26, "lowest_empty": -1.42}, "HSE06-D3(BJ)": {"highest_filled": -5.89, "lowest_empty": -1.18}}, "dipole_e_Å": 0.53}, {"state": "the arriving gas", "is": "a molecule of H₂S", "lengths_Å": {"S131–H132": 1.34}, "stiff_vibrations_per_cm": [2703, 2716], "bonded_neighbours_Å": {"S131": "H133 1.34, H132 1.34", "H132": "S131 1.34"}, "bader_charges_e": {"S131": 0.05, "H132": -0.03}, "homo_lumo_gap_eV": {"r²SCAN+rVV10": 6.17, "HSE06-D3(BJ)": 6.44}}, {"state": "the adsorbed complex", "is": "a minimum off the path, the lowest that was found with the gas whole, which may lie at another site", "energy_eV": -0.45, "lengths_Å": {"S131–H132": 1.36, "S131–H111": 2.32, "H132–O105": 2.01}, "bonded_neighbours_Å": {"O105": "H109 1.06, Si82 1.61", "H111": "O107 0.97", "S131": "H133 1.34, H132 1.36", "H132": "S131 1.36"}, "bader_charges_e": {"O105": -1.52, "H111": 0.61, "S131": -0.08, "H132": 0.09, "sum over the atoms from the gas": 0.02}, "gap_eV": {"r²SCAN+rVV10": 3.81, "HSE06-D3(BJ)": 4.68}, "dipole_e_Å": 0.52}, {"state": "the path's start", "is": "a minimum", "energy_eV": -0.21, "lengths_Å": {"H132–N123": 2.05, "Sb112–S131": 4.14, "S131–H132": 1.36, "Sb112–N123": 2.03}}, {"state": "intermediate 1", "is": "a minimum", "energy_eV": -0.21, "lengths_Å": {"H132–N123": 2.1, "Sb112–S131": 3.69, "S131–H132": 1.36, "Sb112–N123": 2.04}}, {"state": "the saddle", "is": "a saddle", "energy_eV": -0.15, "lengths_Å": {"H132–N123": 1.52, "Sb112–S131": 3.21, "S131–H132": 1.5, "Sb112–N123": 2.11}, "angles_deg": {"S131–H132–N123": 156, "Sb112–N123–H132": 88, "H132–S131–Sb112": 52, "N123–Sb112–S131": 64}, "imaginary_wavenumber_per_cm": 298, "bonded_neighbours_Å": {"Sb112": "O98 1.99, N114 2.09, N123 2.11", "N123": "C122 1.46, C124 1.47, Sb112 2.11", "S131": "H133 1.34, H132 1.50", "H132": "S131 1.50"}, "bader_charges_e": {"Sb112": 1.74, "N123": -1.18, "S131": -0.32, "H132": 0.28}, "gap_eV": {"r²SCAN+rVV10": 4.27, "HSE06-D3(BJ)": 5.06}, "dipole_e_Å": 0.05}, {"state": "the path's end", "is": "a minimum", "energy_eV": -0.88, "lengths_Å": {"H132–N123": 1.02, "Sb112–S131": 2.64, "S131–H132": 2.49, "Sb112–N123": 2.28}, "bonded_neighbours_Å": {"Sb112": "N114 2.10, N123 2.28, O98 2.10, S131 2.64", "N123": "H132 1.02, C122 1.47, C124 1.48, Sb112 2.28", "S131": "H133 1.34, Sb112 2.64", "H132": "N123 1.02"}, "bader_charges_e": {"Sb112": 1.67, "N123": -1.12, "S131": -0.5, "H132": 0.41}, "gap_eV": {"r²SCAN+rVV10": 3.85, "HSE06-D3(BJ)": 4.56}, "dipole_e_Å": 0.14}, {"state": "the surface after the step", "is": "a minimum", "lengths_Å": {"Sb112–S131": 2.44}, "stiff_vibrations_per_cm": [2678], "bonded_neighbours_Å": {"Sb112": "O98 1.97, N114 2.07, S131 2.44", "S131": "H133 1.34, Sb112 2.44"}, "bader_charges_e": {"Sb112": 1.63, "S131": -0.4}, "gap_eV": {"r²SCAN+rVV10": 4.4, "HSE06-D3(BJ)": 5.25}, "band_edges_from_the_vacuum_eV": {"r²SCAN+rVV10": {"highest_filled": -6.14, "lowest_empty": -1.74}, "HSE06-D3(BJ)": {"highest_filled": -6.74, "lowest_empty": -1.49}}, "dipole_e_Å": 0.33}, {"state": "the leaving gas", "is": "a molecule of C₂H₇N", "lengths_Å": {"H132–N123": 1.01}, "bonded_neighbours_Å": {"N123": "H132 1.01, C122 1.45, C124 1.45", "H132": "N123 1.01"}, "bader_charges_e": {"N123": -1.03, "H132": 0.34}, "homo_lumo_gap_eV": {"r²SCAN+rVV10": 5.15, "HSE06-D3(BJ)": 5.6}}]}, "structures": {"about": "Positions in Å of the reacting groups and the atoms that hold them, with the vacuum along +z. The slab is periodic in its plane, so two bonded atoms may be printed a cell apart. The minima and saddles are r²SCAN+rVV10's.", "the path's start": "O98 1.36 11.45 13.75; Sb112 1.86 11.13 15.63; N114 1.91 13.19 15.97; C122 -1.09 11.79 15.77; N123 -0.05 10.91 16.29; C124 -0.51 9.53 16.36; H125 -0.70 12.79 15.58; H126 -1.91 11.87 16.50; H127 -1.52 11.41 14.84; H128 0.29 8.88 16.73; H129 -0.85 9.15 15.39; H130 -1.35 9.45 17.06; S131 0.73 10.86 19.60; H132 0.31 11.00 18.31; H133 0.39 9.56 19.63", "the saddle": "O98 1.32 11.44 13.77; Sb112 1.95 11.15 15.64; N114 1.96 13.21 15.97; C122 -1.04 11.84 15.73; N123 -0.06 10.90 16.26; C124 -0.47 9.52 16.00; H125 -0.73 12.87 15.88; H126 -2.00 11.69 16.24; H127 -1.20 11.69 14.65; H128 0.23 8.82 16.45; H129 -0.55 9.30 14.92; H130 -1.46 9.35 16.45; S131 1.47 10.77 18.79; H132 0.44 10.89 17.70; H133 1.53 9.43 18.66", "the path's end": "O98 1.26 11.42 13.79; Sb112 2.03 11.11 15.72; N114 1.93 13.19 15.96; C122 -1.12 11.80 15.52; N123 -0.20 10.80 16.08; C124 -0.54 9.43 15.63; H125 -0.94 12.77 15.98; H126 -2.16 11.50 15.71; H127 -0.95 11.88 14.46; H128 0.11 8.71 16.12; H129 -0.41 9.37 14.55; H130 -1.59 9.21 15.87; S131 1.95 10.83 18.35; H132 -0.21 10.81 17.10; H133 2.49 9.61 18.22"}, "run_times": ["search for the lowest product with the learned potential PET-MAD and D3(BJ), 2 runs (133 to 140 atoms): 637 to 741 s each on 16 vCPUs (AMD EPYC).", "first guesses at the step's saddles with the learned potential PET-MAD and D3(BJ), 2 runs (133 to 140 atoms): 444 to 758 s each on 16 vCPUs (AMD EPYC, Intel Xeon).", "relaxations with a learned potential, and not DFT, 3 runs (123 to 133 atoms): 12 to 64 s each on one shared H100.", "checks of the proposed structures with the learned potential PET-MAD and D3(BJ), 3 runs (133 to 140 atoms): 97 to 242 s each on 8 vCPUs (AMD EPYC).", "r²SCAN+rVV10 relaxation in our DFT code, with the learned potential PET-MAD choosing the steps, 17 runs (112 to 133 atoms): 32 to 302 s each on 16 vCPUs (AMD EPYC, Intel Xeon).", "r²SCAN+rVV10 single point in our DFT code, with a search for lower electronic states, 21 runs (112 to 133 atoms): 43 to 333 s each on 16 vCPUs (AMD EPYC, AMD EPYC 9755, Intel Xeon, Intel Xeon 6975P-C).", "r²SCAN+rVV10 relaxation of a molecule in our DFT code, with the learned potential PET-MAD choosing the steps (28 atoms): 65 s on 16 vCPUs (Intel Xeon).", "r²SCAN+rVV10 single point of a molecule in our DFT code, with a search for lower electronic states (28 atoms): 39 s on 16 vCPUs (Intel Xeon).", "search for the step's paths with the learned potential PET-MAD and D3(BJ) (133 atoms): 5,711 s on 16 vCPUs (AMD EPYC).", "searches for saddles and their ends with a learned potential, and not DFT, 3 runs (133 atoms): 16 to 204 s each on one shared H100.", "turning groups about their bonds, with no energies: 4 s on 4 vCPUs (AMD EPYC).", "r²SCAN+rVV10 relaxation of a molecule in our DFT code, with the learned potential PET-MAD choosing the steps, 3 runs (3 to 10 atoms): 14 to 23 s each on 8 vCPUs (AMD EPYC).", "r²SCAN+rVV10 single point of a molecule in our DFT code, with a search for lower electronic states, 3 runs (3 to 10 atoms): 18 to 22 s each on 8 vCPUs (AMD EPYC).", "r²SCAN+rVV10 search for saddles and their ends in our DFT code, with the learned potential PET-MAD choosing the steps (133 atoms): 1,105 s on 16 vCPUs (AMD EPYC).", "rev-vdW-DF2 single point of a molecule in our DFT code, with a search for lower electronic states, 2 runs (3 to 10 atoms): 12 to 33 s each on 8 vCPUs (AMD EPYC, Intel Xeon).", "RPBE single point of a molecule in our DFT code, with a search for lower electronic states, 2 runs (3 to 10 atoms): 6 to 20 s each on 8 vCPUs (AMD EPYC, Intel Xeon).", "HSE06-D3(BJ) single point of a molecule in our DFT code, with a search for lower electronic states, 2 runs (3 to 10 atoms): 11 to 35 s each on 8 vCPUs (AMD EPYC, Intel Xeon).", "ωB97M-V single point of a molecule in our DFT code, with a search for lower electronic states, 2 runs (3 to 10 atoms): 30 to 87 s each on 8 vCPUs (AMD EPYC, Intel Xeon).", "rev-vdW-DF2 single point in our DFT code, with a search for lower electronic states (130 atoms): 122 s on 16 vCPUs (Intel Xeon).", "RPBE single point in our DFT code, with a search for lower electronic states (130 atoms): 35 s on 16 vCPUs (AMD EPYC).", "HSE06-D3(BJ) single point in our DFT code, with a search for lower electronic states (130 atoms): 17 s on one H100.", "ωB97M-V single point in our DFT code, with a search for lower electronic states (130 atoms): 41 s on one H100.", "rev-vdW-DF2 single points on 4 structures in our DFT code, with a search for lower electronic states (133 atoms): 571 s on 16 vCPUs (Intel Xeon).", "RPBE single points on 4 structures in our DFT code, with a search for lower electronic states (133 atoms): 241 s on 16 vCPUs (AMD EPYC).", "HSE06-D3(BJ) single points on 4 structures in our DFT code, with a search for lower electronic states (133 atoms): 93 s on one H100.", "ωB97M-V single points on 4 structures in our DFT code, with a search for lower electronic states (133 atoms): 171 s on one H100.", "r²SCAN+rVV10 force constants by finite differences in our DFT code, 5 runs (123 to 133 atoms): 233 to 1,348 s each on 16 vCPUs (AMD EPYC, Intel Xeon, Intel Xeon 6975P-C).", "r²SCAN+rVV10 force constants by finite differences in our DFT code, 2 runs (3 to 10 atoms): 31 to 284 s each on 8 vCPUs (AMD EPYC, Intel Xeon).", "single points of a molecule or a capped cluster in HSE06-D3(BJ), ωB97M-V, r²SCAN+rVV10, in a triple-zeta basis, in our DFT code, 7 runs (3 to 18 atoms): 7 to 16 s each on 8 vCPUs (AMD EPYC, Intel Xeon).", "CCSD(T) of a molecule or a capped cluster in a triple-zeta basis, with MP2 in a quadruple-zeta one, in our DFT code, 4 runs (15 to 18 atoms): 47 to 99 s each on 16 vCPUs (AMD EPYC 9755, Intel Xeon, Intel Xeon 6975P-C).", "CCSD(T) of a molecule or a capped cluster in a triple-zeta basis, with MP2 in a quadruple-zeta one, in our DFT code, 3 runs (3 to 10 atoms): 7 to 30 s each on 8 vCPUs (AMD EPYC, Intel Xeon)."]}